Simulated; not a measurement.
{"formula": "RuP4", "space_group": "P-1", "property": "the band gap in LAK, TASK, mTASK or HLE17, semilocal stand-ins for a hybrid", "method": {"name": "a meta-GGA made for gaps, starting from the crystal as relaxed in r²SCAN", "program": "VASP 6.6.1", "settings": {"functional": "LAK"}, "run_in": "LAK", "in_general": "Each meta-GGA is self-consistent on the ground state's structure and magnetic order, without spin–orbit coupling. Against measured gaps, our mean signed errors for s–p semiconductors and for insulators over 4.5 eV were: TASK +0.1 and −0.5 eV, mTASK +0.4 and +0.5, LAK −0.2 and −2.4, HLE17 −0.3 and −1.7, and r²SCAN −0.6 and −2.5. All were low for oxides with empty d shells, and TASK averaged −0.7 in oxides and fluorides. VASP gives the levels, and our own scripts find the band edges. Any check in GPAW calls Libxc through a wrapper of our own for LAK and HLE17, and makes some of its PAW files afresh."}, "structure": {"cell": {"a": 4.732, "b": 7.17, "c": 7.548, "alpha": 111.1, "beta": 90.37, "gamma": 100.52}, "sites": [["Ru", "1a", 0, 0, 0], ["Ru", "2i", 0.0587, 0.6265, 0.3291], ["P", "2i", 0.1787, 0.1616, 0.7849], ["P", "2i", 0.2059, 0.7042, 0.8759], ["P", "2i", 0.273, 0.4272, 0.4508], ["P", "2i", 0.3409, 0.914, 0.5625], ["P", "2i", 0.3912, 0.1691, 0.2316], ["P", "2i", 0.4016, 0.6317, 0.0993]], "relaxed_in": "r²SCAN", "starting_structure": "a measured one from the Crystallography Open Database"}, "values": {"band_gap_in_LAK_in_eV": 1.57, "excess_of_the_least_direct_gap_over_the_band_gap_in_LAK_in_eV": 0.19}, "notes_on_the_results": {"notes": ["Band gap in LAK, by VASP, on the structure that r²SCAN gave: 1.57 eV, indirect, from a point near k = (−0.23, 0.37, 0.22) to a point near k = (−0.18, 0.06, 0.36). At their nearest, the two edges' k-points lie 0.28 Å⁻¹ apart. The least direct gap is 1.76 eV, at a point near k = (−0.23, 0.32, 0.2). Here k is in the reciprocal axes of the conventional cell.", "Band gap in r²SCAN itself, by our DFT code in the ground state: 1.31 eV, indirect, from a point near k = (−0.23, 0.37, 0.23) to a point near k = (−0.18, 0.06, 0.36)."]}, "run_times": {"this_calculation": ["VASP, LAK ground state and band-edge search (15 atoms, 45 k-points): 11 min on 16 vCPUs (AMD EPYC)."]}}